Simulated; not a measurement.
{"series": "Loss of O2CH from Si(O2CH)Z3 as a radical, in the gas", "what_changes": "the ligand Z, which stays", "about": "These values are gathered from the members' own records, and the series may have further members that aren't given here. A pair of members is compared in the methods that have both. The methods disagree on it if two put it in opposite orders, each by more than any stated margin, and it's otherwise too close to tell if one is within that margin. Signs are counted likewise. A percentage is null where the mean size is within the margin. Agreement between methods doesn't show that they're right.", "quantities": [{"quantity": "the reaction's enthalpy at 298 K, in kJ/mol", "methods_and_checks": ["Single points, in Gaussian bases, on PBE0-D3(BJ) structures, with shared vibrational and spin–orbit terms. CCSD(T) is in a triple-zeta basis, with MP2's correction to quadruple zeta. A member may never have been made. The check that follows covers only the members that are marked as within it. On 36 measured main-group bond enthalpies (nearly all to H, halogens or alkyls, and none of them to Ga or In), ωB97M-V is off by a mean of 10 kJ/mol (3.1%), and passes the marks that were set beforehand."], "members": [{"member": "SiMe3(O2CH) (Z = Me)", "note": "CCSD(T) is unsure for O2CH, whose T1 diagnostic is 0.050. The DFT code warned of O2CH in CCSD(T) (other roots, reference not lowest), so that method's value is less sure.", "ωB97M-V": 532.2, "PBE0-D3(BJ)": 488.0, "r²SCAN-D4": 468.4, "ωB97M(2)": 525.6, "CCSD(T)": 526.5}, {"member": "SiF3(O2CH) (Z = F)", "note": "CCSD(T) is unsure for O2CH, whose T1 diagnostic is 0.050. The DFT code warned of O2CH in CCSD(T) (other roots, reference not lowest), so that method's value is less sure.", "ωB97M-V": 532.9, "PBE0-D3(BJ)": 491.2, "r²SCAN-D4": 472.5, "ωB97M(2)": 525.4, "CCSD(T)": 535.4}, {"member": "SiCl3(O2CH) (Z = Cl)", "note": "CCSD(T) is unsure for O2CH, whose T1 diagnostic is 0.050. The DFT code warned of O2CH in CCSD(T) (other roots, reference not lowest), so that method's value is less sure.", "ωB97M-V": 495.6, "PBE0-D3(BJ)": 452.2, "r²SCAN-D4": 431.7, "ωB97M(2)": 493.4, "CCSD(T)": 496.7}, {"member": "Si(NMe2)3(O2CH) (Z = NMe2, dimethylamido)", "note": "CCSD(T) is unsure for O2CH, whose T1 diagnostic is 0.050. The DFT code warned of O2CH in CCSD(T) (other roots, reference not lowest), so that method's value is less sure.", "ωB97M-V": 542.1, "PBE0-D3(BJ)": 495.4, "r²SCAN-D4": 472.6, "ωB97M(2)": 533.4, "CCSD(T)": 536.6}, {"member": "Si(OMe)3(O2CH) (Z = OMe, methoxo)", "note": "CCSD(T) is unsure for O2CH, whose T1 diagnostic is 0.050. The DFT code warned of O2CH in CCSD(T) (other roots, reference not lowest), so that method's value is less sure.", "ωB97M-V": 544.5, "PBE0-D3(BJ)": 499.9, "r²SCAN-D4": 478.4, "ωB97M(2)": 535.9, "CCSD(T)": 542.5}], "agreement": {"margin": 4.0, "all methods": {"on_each_member's_sign": {"agree": 5, "disagree": 0}, "on_each_pair's_order": {"agree": 7, "disagree": 0, "too_close_to_tell": 3}}, "PBE0-D3(BJ) against ωB97M-V": {"on_each_member's_sign": {"agree": 5, "disagree": 0}, "on_each_pair's_order": {"agree": 8, "disagree": 0, "too_close_to_tell": 2}, "mean_difference": -44.1, "mean_absolute_difference_as_percent_of_the_mean_size": 8.3, "mean_absolute_difference_in_changes_between_members_as_percent_of_their_mean_size": 10.4}, "r²SCAN-D4 against ωB97M-V": {"on_each_member's_sign": {"agree": 5, "disagree": 0}, "on_each_pair's_order": {"agree": 7, "disagree": 0, "too_close_to_tell": 3}, "mean_difference": -64.7, "mean_absolute_difference_as_percent_of_the_mean_size": 12.2, "mean_absolute_difference_in_changes_between_members_as_percent_of_their_mean_size": 19.0}, "ωB97M(2) against ωB97M-V": {"on_each_member's_sign": {"agree": 5, "disagree": 0}, "on_each_pair's_order": {"agree": 8, "disagree": 0, "too_close_to_tell": 2}, "mean_difference": -6.72, "mean_absolute_difference_as_percent_of_the_mean_size": 1.3, "mean_absolute_difference_in_changes_between_members_as_percent_of_their_mean_size": 13.9}, "CCSD(T) against ωB97M-V": {"on_each_member's_sign": {"agree": 5, "disagree": 0}, "on_each_pair's_order": {"agree": 7, "disagree": 0, "too_close_to_tell": 3}, "mean_difference": -1.92, "mean_absolute_difference_as_percent_of_the_mean_size": 0.6, "mean_absolute_difference_in_changes_between_members_as_percent_of_their_mean_size": 21.4}}}]}